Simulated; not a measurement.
{"reaction": "In(NEt2) → InH + EtN=CHMe", "what": "β-Hydride elimination from NEt2 in (diethylamido)indium, in the gas", "ligands": {"NEt2": "diethylamido"}, "about": "Each species is calculated as one uncharged molecule in vacuum, in its lowest form found, whatever its form in a real solid, liquid or vapour. Molecules are chosen to fill series, and some have never been made.", "series": ["β-Hydride elimination from NEt2 in M(NEt2), in the gas", "β-Hydride elimination from X in InX, in the gas"], "method": {"program": "The DFT code, in Gaussian basis sets, with all electrons and scalar relativity (X2C).", "structures": "Shapes, conformers and spins were searched with the learned potential OrbMol-v2. The lowest few of each spin were then relaxed in PBE0-D3(BJ), which also gave the harmonic vibrations. That used x2c-TZVPPall on C and H, and the energies' basis on other atoms.", "energies": "Single points on those structures, each with a search for lower electronic states, in x2c-TZVPPall (quadruple zeta from K on) with added diffuse functions, and with no counterpoise correction. Open shells are unrestricted, and so is a singlet where that lowers it. Each species has the spin that is lowest in ωB97M-V, which is the main method. ωB97M(2) is a double hybrid.", "CCSD(T)": "On restricted Hartree–Fock orbitals, in x2c-TZVPPall, plus MP2's change on going to x2c-QZVPPall with added diffuse functions. Hf to Hg instead have cc-pwCVTZ-PP and cc-pwCVQZ-PP, with core potentials. The valence is correlated, with any shells just under it, and the rest is frozen. It isn't extrapolated to a complete basis.", "thermal_terms": "An ideal gas at 1 bar, of rigid rotors with PBE0-D3(BJ)'s unscaled harmonic vibrations. The entropy of modes under about 100 cm⁻¹ is damped by Grimme's formula. Only one conformer counts, so entropies and free energies of floppy molecules are rough. All the methods share these terms, and the spin–orbit shift.", "charges_and_bond_orders": "Intrinsic charges and spin populations come from the DFT code's own form of intrinsic atomic orbitals, and bond orders are Wiberg–Mayer indices in similar orbitals.", "spin_orbit_coupling": "Its shift is that of self-consistent two-component PBE0, in a triple-zeta basis with spin–orbit core potentials on heavy atoms. A light degenerate radical has its first-order lowering instead, and a free F, Cl or Br atom has its hydride's shift plus that lowering (an atom's from the DFT code's built-in PBE atom)."}, "check_against_measurements": "This kind of step is unchecked, as the check had no such case. On 16 measured enthalpies of reductive elimination (of H2, CH4, SiH4 or a halogen, mostly from groups 13 and 14), ωB97M-V is off by a mean of 11 kJ/mol (3.7%), and passes the marks that were set beforehand.", "check_of_the_search": "Of 139 random reactions that were searched again, with 2.5 times the effort and other random starts, 0 of 263 species and 2 of 32 saddles came out over 4 kJ/mol lower. The largest fall in a barrier was 41 kJ/mol (13%). The reaction enthalpies moved by a mean of 0.1 kJ/mol (0.04%). That leaves out 1 whose repeat hadn't ended.", "products_less_reactants": {"enthalpy_at_298_K_kJ_per_mol": {"ωB97M-V": 125.1, "PBE0-D3(BJ)": 137.8, "r²SCAN-D4": 138.3, "ωB97M(2)": 133.5, "CCSD(T)": 131.3}, "agreement": "The 5 values agree on its sign. They span 13 kJ/mol, or 11% of ωB97M-V's.", "its_parts_kJ_per_mol": {"ωB97M-V electronic energy": 144.7, "spin–orbit shift": -0.4, "PBE0-D3(BJ) zero-point energy": -22.8, "heating to 298 K": 3.7}, "PBE0-D3(BJ)_entropy_at_298_K_J_per_mol_K": 162, "ωB97M-V_Gibbs_energy_at_1_bar_kJ_per_mol": {"298 K": 77, "500 K": 43, "700 K": 10}, "D3(BJ)_dispersion's_part_of_PBE0's_value_kJ_per_mol": 14.4}, "barrier": {"path": "One step, in the reactant's spin, in which a hydrogen moves from the ligand's β carbon to the centre, through a four-membered ring. No other mechanism was searched, and one may be faster.", "search": "It's the lowest found in 24 tries with the learned potential OrbMol-v2, refined in PBE0-D3(BJ). Only the potential's own saddle, which lies close by, was followed downhill to both sides.", "check_against_measurements": "This reaction counts as unchecked, as the check had too few cases like it. A check on 9 measured activation energies (of β-hydride elimination from alkyls of B, Al and Ga, and of the decay of SiH4, Si2H6 and GeH4) missed its marks, as only 5 gave a saddle in PBE0. With ωB97M-V added for such saddles, 9 of the same cases give one, and ωB97M-V is off by a mean of 10 kJ/mol (6.3%), and most on Si2H6, whose saddle lies under its products. Its changes between like molecules are 83% off, and too few are clear for a verdict.", "notes": ["In enthalpy the saddle lies below the separate products, so parting those takes more than this barrier."], "from_the_separate_reactants_to_the_saddle_without_tunnelling": {"enthalpy_at_298_K_kJ_per_mol": {"ωB97M-V": 118.9, "PBE0-D3(BJ)": 118.0, "r²SCAN-D4": 107.8, "ωB97M(2)": 122.1, "CCSD(T)": 119.8}, "agreement": "The 5 values agree on its sign. They span 14 kJ/mol, or 12% of ωB97M-V's.", "its_parts_kJ_per_mol": {"ωB97M-V electronic energy": 137.0, "spin–orbit shift": 0.1, "PBE0-D3(BJ) zero-point energy": -18.3, "heating to 298 K": 0.1}, "PBE0-D3(BJ)_entropy_at_298_K_J_per_mol_K": 12, "ωB97M-V_Gibbs_energy_at_1_bar_kJ_per_mol": {"298 K": 115, "500 K": 113, "700 K": 110}, "D3(BJ)_dispersion's_part_of_PBE0's_value_kJ_per_mol": 2.3}, "saddle_in_PBE0-D3(BJ)": {"imaginary_wavenumber_cm⁻¹": 531, "breaking": [{"bond": "C–H", "length_Å": 1.854, "order": 0.21}, {"bond": "In–N", "length_Å": 2.45, "order": 0.4}], "forming": [{"bond": "In–H", "length_Å": 1.949, "order": 0.62}], "moving_hydrogen's_intrinsic_charge_e": -0.2, "centre's_intrinsic_charge_e": 0.29, "atoms_Å": "In 0.000 0.000 0.000; C -0.844 -1.419 2.865; C -1.027 -2.012 1.506; N 0.027 -2.318 0.793; C -0.249 -3.104 -0.400; C 1.030 -3.522 -1.090; H -1.743 -0.908 3.205; H 0.000 -0.722 2.882; H -0.602 -2.219 3.572; H -1.740 -0.486 0.732; H -1.990 -2.491 1.310; H -0.837 -3.990 -0.131; H -0.889 -2.537 -1.103; H 0.818 -4.107 -1.987; H 1.618 -2.649 -1.383; H 1.643 -4.124 -0.420"}}, "rates": {"method": "Transition-state theory for this one path, with no tunnelling or recrossing. It's capped where the step or its reverse would outrun the collisions of hard spheres 5 Å across. It's the forward rate alone, in the high-pressure limit, so a small molecule at a reactor's pressure can be far slower, and a surface far faster. The rates aren't checked against measurements, and an error of 10 kJ/mol changes one 8-fold at 300 °C. The methods share their entropies, whose error can be tenfold too, and isn't in the spread.", "200 °C": {"log10_of_the_rate_per_s": {"ωB97M-V": 0.5, "PBE0-D3(BJ)": 0.6, "r²SCAN-D4": 1.7, "ωB97M(2)": 0.1, "CCSD(T)": 0.4}, "spread_across_methods_in_powers_of_ten": 1.6, "in_ωB97M-V": {"set_by": "the saddle", "ΔH_kJ_per_mol": 119, "log10_of_the_prefactor_of_exp(−ΔH/RT)_per_s": 13.7}}, "300 °C": {"log10_of_the_rate_per_s": {"ωB97M-V": 2.9, "PBE0-D3(BJ)": 2.9, "r²SCAN-D4": 3.9, "ωB97M(2)": 2.6, "CCSD(T)": 2.8}, "spread_across_methods_in_powers_of_ten": 1.3, "in_ωB97M-V": {"set_by": "the saddle", "ΔH_kJ_per_mol": 119, "log10_of_the_prefactor_of_exp(−ΔH/RT)_per_s": 13.8}}, "400 °C": {"log10_of_the_rate_per_s": {"ωB97M-V": 4.5, "PBE0-D3(BJ)": 4.6, "r²SCAN-D4": 5.4, "ωB97M(2)": 4.3, "CCSD(T)": 4.5}, "spread_across_methods_in_powers_of_ten": 1.1, "in_ωB97M-V": {"set_by": "the saddle", "ΔH_kJ_per_mol": 120, "log10_of_the_prefactor_of_exp(−ΔH/RT)_per_s": 13.8}}}, "species": [{"species": "In(NEt2)", "name": "(diethylamido)indium", "formula": "C4H10InN", "spin": "singlet", "spins_tried": ["singlet", "triplet"], "starts_relaxed": {"by the learned potential": 38, "by DFT, until clearly higher": 3}, "in_PBE0-D3(BJ)": {"bonds_to_the_centre": [{"ligand": "NEt2", "count": 1, "distances_Å": {"In–N": 2.115}, "bond_order": 0.95, "relaxed_force_constant_N_per_m": 201, "ligand's_intrinsic_charge_e": -0.34}], "centre's_charge_e": {"intrinsic": 0.34, "Bader": 0.58}, "dipole_moment_D": 0.19, "highest_filled_level_eV": -5.52, "orbital_gap_eV": 4.35, "zero_point_energy_kJ_per_mol": 359.5, "entropy_at_298_K_J_per_mol_K": 377, "strongest_harmonic_infrared_bands_[cm⁻¹,km/mol]": [[1210, 137], [2934, 379], [3023, 44], [3084, 49], [3122, 71]], "atoms_Å": "In 0.000 0.000 0.000; C -2.850 0.328 1.472; C -3.096 -0.536 0.252; N -1.902 -0.770 -0.511; C -2.154 -1.590 -1.664; C -0.906 -1.848 -2.482; H -3.771 0.490 2.033; H -2.463 1.312 1.189; H -2.133 -0.144 2.153; H -3.868 -0.054 -0.373; H -3.543 -1.491 0.579; H -2.588 -2.560 -1.363; H -2.914 -1.122 -2.314; H -1.125 -2.472 -3.350; H -0.475 -0.913 -2.853; H -0.145 -2.368 -1.890"}}, {"species": "InH", "name": "indium monohydride", "formula": "HIn", "spin": "singlet", "spins_tried": ["singlet", "triplet"], "starts_relaxed": {"by the learned potential": 14, "by DFT, until clearly higher": 2}, "in_PBE0-D3(BJ)": {"bonds_to_the_centre": [{"ligand": "H", "count": 1, "distances_Å": {"In–H": 1.851}, "bond_order": 0.94, "relaxed_force_constant_N_per_m": 124, "ligand's_intrinsic_charge_e": -0.24}], "centre's_charge_e": {"intrinsic": 0.24, "Bader": 0.5}, "dipole_moment_D": 0.8, "highest_filled_level_eV": -5.7, "orbital_gap_eV": 3.95, "zero_point_energy_kJ_per_mol": 8.7, "entropy_at_298_K_J_per_mol_K": 208, "strongest_harmonic_infrared_bands_[cm⁻¹,km/mol]": [[1454, 933]], "atoms_Å": "In 0.000 0.000 0.000; H -0.971 0.899 1.295"}}, {"species": "EtN=CHMe", "name": "N-ethylethanimine", "formula": "C4H9N", "smiles": "CC=NCC", "spin": "singlet"}], "run_times": ["search over shapes, conformers and spins, with the learned potential OrbMol-v2, 3 runs (2 to 16 atoms): 8 to 69 s each on 4 vCPUs (AMD EPYC).", "PBE0-D3(BJ) relaxations and vibrations, in the DFT code (16 atoms): 255 s on 8 vCPUs (AMD EPYC).", "single points in four functionals, with PBE0's charges and bond orders, in the DFT code, 2 runs (16 atoms): 101 to 117 s each on 8 vCPUs (AMD EPYC).", "PBE0-D3(BJ) relaxations and vibrations, in the DFT code, 2 runs (2 to 14 atoms): 23 to 30 s each on 4 vCPUs (AMD EPYC).", "single points in four functionals, with PBE0's charges and bond orders, in the DFT code, 2 runs (2 to 14 atoms): 29 to 47 s each on 4 vCPUs (AMD EPYC).", "PBE0 single points without and with spin–orbit coupling, in the DFT code, 4 runs (2 to 16 atoms): 4 to 19 s each on 4 vCPUs (AMD EPYC).", "CCSD(T) in a triple-zeta basis, and MP2 in a quadruple-zeta one, in the DFT code, 3 runs (14 to 16 atoms): 19 to 145 s each on 16 vCPUs (AMD EPYC).", "CCSD(T) in a triple-zeta basis, and MP2 in a quadruple-zeta one, in the DFT code (2 atoms): 6 s on 4 vCPUs (AMD EPYC).", "search for the saddle point, with the learned potential OrbMol-v2 (16 atoms): 212 s on 4 vCPUs (AMD EPYC).", "PBE0-D3(BJ) saddle search and vibrations, in the DFT code (16 atoms): 124 s on 8 vCPUs (AMD EPYC)."]}